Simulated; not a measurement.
{"formula": "Ca2NiRhSb2", "space_group": "Ibam", "property": "electric field gradients and quadrupole couplings", "method": {"name": "r²SCAN", "program": "our DFT code", "known_error": "In our tests on 74 crystals, none a known magnet or with a U, 83 quadrupole couplings lay typically 10% from the measured ones, but small ones can be far off, and in four salts with nearly degenerate d orbitals Fe's Mössbauer splittings were mostly 1.6 to 3 times too large."}, "notes": ["The gradients are for atoms at rest. Vzz is the tensor's principal value of largest size. A coupling is the size of eQVzz/h, for the isotope's tabulated quadrupole moment Q (Stone, IAEA, INDC(NDS)-0833, 2021).", "Spin–orbit coupling is left out, which can move the gradients at and beside Sb. In our tests it moved some heavy elements' by next to nothing, and Bi's in Bi₂Se₃ by over half.", "The gradient at Ni is less sure than the known error says. In our repeats of gradients over 0.3 × 10²¹ V/m² that passed our other checks, our DFT code's and VASP's sizes differed by over a quarter at 17 of 48 sites of Ni and 12 of 44 of Ir, against 4% of all others.", "The gradients are those of the magnetic state, whose order, uneven filling of the orbitals or slight distortion can give a site a gradient or an asymmetry that the structure's symmetry forbids. Where it makes a site's atoms differ, the largest is given. An NQR line leaves out the hyperfine field of that order, which would split it."], "caution": "Some of these results are doubtful; see the notes after them.", "structure": {"cell": {"a": 6.185, "b": 13.973, "c": 6.235}, "sites": [["Ca", "8j", 0.2401, 0.346, 0], ["Ni", "4a", 0, 0, 0.25], ["Rh", "4b", 0.5, 0, 0.25], ["Sb", "8j", 0.2353, 0.1059, 0]], "relaxed_in": "r²SCAN", "starting_structure": "a calculated one from the Alexandria database"}, "values": {"sites": {"Ca": {"Vzz_1e21_V_per_m2": -0.87, "asymmetry": 0.07, "isotope": "43Ca", "quadrupole_coupling_size_MHz": 0.857, "highest_NQR_line_MHz": 0.184}, "Ni": {"Vzz_1e21_V_per_m2": 3.53, "asymmetry": 0.57, "isotope": "61Ni", "quadrupole_coupling_size_MHz": 13.8, "highest_NQR_line_MHz": 7.28}, "Rh": {"Vzz_1e21_V_per_m2": -2.62, "asymmetry": 0.37}, "Sb": {"Vzz_1e21_V_per_m2": -4.41, "asymmetry": 0.38, "Vzz_axis": "at 44° to its shortest bond (to Ni)", "isotope": "121Sb", "quadrupole_coupling_size_MHz": 57.9, "highest_NQR_line_MHz": 16.9}}}, "ground_state": {"method": "r²SCAN", "program": "our DFT code", "energy_above_hull_meV_per_atom": 75, "magnetic_order": "antiferromagnetic", "kind_of_order_is_decided_in_this_method": false}, "notes_on_the_results": {"notes": ["By Löwdin's projections, Sb's p orbital along the axis of Vzz holds 1.35 electrons, and the two across it 1.27 each on average. These counts move charge from anions to cations, so they compare only between sites with like neighbours, and to about 0.03 electron. In our tests an imbalance of under 0.2 electron followed the gradient poorly.", "At Ca, Ni and Rh, a coarser mesh of k-points may change the gradient by up to a quarter, or by 0.04 × 10²¹ V/m² where it is small.", "The remaining notes are on the crystal's structure and ground state.", "The magnetic order is undecided, since the lowest states are too close to rank with confidence. DFT often gives a metal weak moments that the real one lacks, so this one's may not be real."]}, "run_times": {"this_property": ["Our DFT code, r²SCAN single point with electric field gradients, 2 runs (24 atoms, spin-polarised): 51 s (168 k-points) and 66 s (360 k-points) on 16 vCPUs (AMD EPYC).", "Our DFT code, r²SCAN single point (24 atoms, 240 k-points, spin-polarised): 2.0 min on 16 vCPUs (AMD EPYC).", "Together these used 64 vCPU-minutes."]}}